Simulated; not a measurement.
{"formula": "Hf8RuTe6", "space_group": "Pmmn", "property": "orbital make-up of the electronic states", "method": {"name": "r²SCAN, with Löwdin's projections of the states", "program": "our DFT code", "known_error": "In our tests on 61 crystals, our DFT code and VASP agreed within 0.05 eV on a centre and 1 point on a share nine times in ten, but another choice of orbitals often changes a share by 10 to 60% of itself, and typically moves a centre by 0.1 eV, or by 0.3 for an early metal's d and 0.7 for a metal's p."}, "notes": ["Our DFT code projects the states on free atoms' orbitals, made orthogonal by Löwdin's method, and our own script averages over energy, so counts and shares are approximate.", "A shell's centre is the mean energy of the middle 80% of its filled states, over all its element's atoms, and its marks are the means around their 10% and 90% points. Its count includes its share of the bonds, so a formally empty shell has one too.", "Energies are from the Fermi level, and states are counted down to −12 eV, or −17 for Hf 5d, Te 5s and Te 5p. A shell may have gaps between its marks, so its centre is a mean and needn't be a level. Weight in a distant band can pull a mark far out, and the centre too.", "Densities of states are of both spins, and are converged to about 5%, except beside narrow peaks and in dips. Those at the Fermi level are averaged over about 0.1 eV, so beside a steep edge they take in its tail.", "The rest of the states lies in shells that aren't named, such as most elements' outer s, or in no orbital, as between the atoms. Most metals' empty p shells aren't projected on, so their neighbours' counts and shares take in part of that weight.", "These states are calculated without spin–orbit coupling, which would split Hf 5d and Te 5p."], "structure": {"origin_choice": 2, "cell": {"a": 3.768, "b": 26.16, "c": 7.703}, "sites": [["Hf", "2a", 0.25, 0.25, 0.06], ["Hf", "2b", 0.25, 0.75, 0.5696], ["Hf", "4e", 0.25, 0.1507, 0.4465], ["Hf", "4e", 0.25, 0.5518, 0.4389], ["Hf", "4e", 0.25, 0.6815, 0.2332], ["Ru", "2a", 0.25, 0.25, 0.7118], ["Te", "4e", 0.25, 0.0478, 0.2846], ["Te", "4e", 0.25, 0.0932, 0.8003], ["Te", "4e", 0.25, 0.6682, 0.8435]], "relaxed_in": "r²SCAN", "starting_structure": "a calculated one from the Materials Cloud three-dimensional crystals database, as copied in the data set Massive Atomic Diversity"}, "values": {"filled_shells": {"Hf 5d": {"electrons_per_atom": 3.1, "centre_eV": -2.39, "lower_mark_eV": -6.5, "upper_mark_eV": -0.4}, "Ru 4d": {"electrons_per_atom": 7.3, "centre_eV": -2.9, "lower_mark_eV": -3.9, "upper_mark_eV": -1.6}, "Te 5s": {"electrons_per_atom": 1.7, "centre_eV": -12.26, "lower_mark_eV": -13.1, "upper_mark_eV": -8.6}, "Te 5p": {"electrons_per_atom": 4.3, "centre_eV": -3.91, "lower_mark_eV": -5.9, "upper_mark_eV": -2.0}}, "states_at_the_fermi_level_per_eV_per_atom": 0.45, "mean_states_per_eV_per_atom_in_ranges_from_the_fermi_level": {"−1.5 to 0 eV": 0.58, "−0.3 to 0 eV": 0.56, "0 to 0.3 eV": 0.49, "0 to 1.5 eV": 0.61}, "shares_at_the_fermi_level_percent": {"Hf 5d": 80, "Te 5p": 9, "Ru 4d": 5, "Te 5s": 1, "the rest": 6}, "states_at_the_fermi_level_per_eV_per_atom_of_its_element": {"Hf 5d": 0.67, "Ru 4d": 0.32, "Te 5s": 0.006, "Te 5p": 0.099}}, "ground_state": {"method": "r²SCAN", "program": "our DFT code", "energy_above_hull_meV_per_atom": 32, "magnetic_order": "none"}, "notes_on_the_results": {"notes": ["Within 1.5 eV of the Fermi level the density of states, per eV and atom and averaged over about 0.1 eV, is highest (0.77) at +1.20 eV. Within 1.5 eV of the Fermi level it is lowest (0.45) at the Fermi level."]}, "run_times": {"this_property": ["Our DFT code, r²SCAN single point with density of states (30 atoms, 150 k-points, 459-point k-mesh for the density of states): 5.8 min on 16 vCPUs (AMD EPYC)."]}}